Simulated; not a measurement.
{"formula": "TlGdSeS", "space_group": "R3m", "property": "relaxed structure and formation energy", "method": {"name": "r²SCAN+rVV10", "program": "our DFT code"}, "notes": ["A learned potential took the relaxation's first steps, and DFT finished it. No distortion of lower symmetry was looked for, except any that an order of spins or orbitals brings, so the crystal may be unstable against one.", "The values with spin–orbit coupling rest on a further run, with no atom moved and the spins started along c. All the others leave it out. In our tests on six compounds, our DFT code and VASP differed by 0.01 eV per atom on average in the coupling's effect on the formation energy.", "The hull is built from a list of measured and predicted phases of these elements, in the same method. Most of those were relaxed by a learned potential and then loosely by DFT, which in a few left the potential's cell as it was.", "Without spin–orbit coupling, which lowers free atoms of Tl, Pb, Bi and Po, the cohesive energy is too high.", "Our list of phases has no other structure of this formula, so none was compared.", "Its gap is called direct or indirect in the zone of the magnetic cell, which is twice as large as the crystal's primitive cell and folds its bands.", "The gap in r²SCAN+rVV10 is typically 20 to 30% too narrow, by our tests.", "r²SCAN+rVV10 can choose the wrong magnetic order, or give one to a crystal that really has none."], "structure": {"cell": {"a": 4.11, "c": 22.699}, "sites": [["Tl", "3a", 0, 0, 0], ["Gd", "3a", 0, 0, 0.4964], ["Se", "3a", 0, 0, 0.2364], ["S", "3a", 0, 0, 0.7668]], "relaxed_in": "r²SCAN+rVV10", "before_relaxation": {"source": "a calculated one from the Open Quantum Materials Database", "space_group": "R3m", "cell": {"a": 4.146, "c": 22.938}, "sites": [["Tl", "3a", 0, 0, 0], ["Gd", "3a", 0, 0, 0.4962], ["Se", "3a", 0, 0, 0.2354], ["S", "3a", 0, 0, 0.7673]]}}, "values": {"formation_energy_eV_per_atom": -1.631, "energy_above_hull_meV_per_atom": 2, "cohesive_energy_eV_per_atom": 4.74, "band_gap_eV": 1.65, "gap_is_direct": false, "least_direct_gap_eV": 1.68, "density_g_per_cm3": 7.09, "volume_Å3_per_atom": 27.67, "magnetic_order": "antiferromagnetic", "kind_of_order_is_decided_in_this_method": true, "net_moment_μB_per_formula_unit": 0.0, "formation_energy_with_spin_orbit_eV_per_atom": -1.593, "band_gap_with_spin_orbit_eV": 1.56, "dimensions_of_bonding": 3, "is_polar": true, "nearest_neighbours_Å": {"Gd–S": 2.77, "Gd–Se": 2.9, "Tl–Se": 3.24}, "neighbours": {"Tl": "3 Se at 3.24 Å and 3 S at 3.29 Å [TlSe₃S₃ octahedron, angles 77 to 102°]", "Gd": "3 S at 2.77 Å and 3 Se at 2.90 Å [GdS₃Se₃ octahedron, angles 87 to 96°]", "Se": "3 Gd at 2.90 Å and 3 Tl at 3.24 Å", "S": "3 Gd at 2.77 Å and 3 Tl at 3.29 Å"}, "lowest_mixture_of_other_formulas": [{"formula": "TlGdS2", "space_group": "R-3m", "share_of_atoms": 0.5, "formation_energy_eV_per_atom": -1.693, "structure_is_from": "the Materials Project"}, {"formula": "TlGdSe2", "space_group": "R-3m", "share_of_atoms": 0.5, "formation_energy_eV_per_atom": -1.573, "structure_is_from": "the Materials Project"}], "energy_above_that_mixture_meV_per_atom": 2}, "notes_on_the_results": {"notes": ["Through its 3 Se and 3 S, Tl shares edges with 6 Tl and 6 Gd, and corners with 6 Gd. Through its 3 Se and 3 S, Gd shares edges with 6 Tl and 6 Gd, and corners with 6 Tl.", "The formation energy is relative to hcp Tl, ferromagnetic hcp Gd, trigonal Se and orthorhombic S₈."], "on_the_method": {"known_error": "On compounds with a large volume per atom in our tests, it missed measured formation enthalpies by 0.06 eV per atom and volumes by 1.7% on average. Its competing phases and elements may have used any of our builds. Put on one zero, their energies agreed within 0.13 meV per atom in nine of ten, but about one magnetic run in fifty ended in another state."}}, "run_times": {"relaxation_and_ground_state": ["The learned potential PET-OMat, first guess at the structure, which DFT may not use (4 atoms): 11 s on 4 vCPUs (Intel Xeon).", "Our DFT code, r²SCAN+rVV10 single point, 8 runs (spin-polarised): from 9 s (4 atoms, 50 k-points, light settings) to 49 s (16 atoms, 16 k-points, light settings) on 4 vCPUs (Intel Xeon), summing to 2.3 min.", "Our DFT code, r²SCAN+rVV10 relaxation (4 atoms, 100 k-points, spin-polarised, 6 steps): 25 s on 4 vCPUs (Intel Xeon).", "Our DFT code, r²SCAN+rVV10 relaxation, 2 runs (spin-polarised): 6 s (4 atoms, 392 k-points, 2 steps) and 12 s (8 atoms, 196 k-points, 4 steps) on 16 vCPUs (AMD EPYC).", "Our DFT code, r²SCAN+rVV10 single point with band energies, 3 runs (8 atoms, 196 k-points, spin-polarised): from 9 s (bands at 31 k-points) to 21 s (bands at 97 k-points) on 16 vCPUs (AMD EPYC), summing to 39 s.", "Our DFT code, r²SCAN+rVV10 single point with band energies (8 atoms, 30 k-points, bands at 12 k-points, spin-polarised): 36 s on 4 vCPUs (Intel Xeon).", "Our DFT code, r²SCAN+rVV10+SOC single point with band energies (8 atoms, 30 k-points, bands at 12 k-points): 9 s on 16 vCPUs (AMD EPYC).", "Together these used 32 vCPU-minutes."]}}